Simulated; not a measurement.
{"formula": "Li5TlO4", "space_group": "P4_2/nmc", "property": "band gap under pressure", "method": {"name": "r²SCAN, from cells of slightly less and more volume with the shape and atoms relaxed, at 0 K", "program": "dft", "known_error": "In our tests of r²SCAN on nine mostly stiff crystals without moments, the gap's dE/d ln V was on average 1.0 eV from the measured one and its dE/dP 7 meV per GPa, though a soft crystal's error per GPa can be many times that."}, "notes": ["The slopes leave out spin–orbit coupling, which can change them.", "The remaining notes are on the crystal's structure and ground state.", "The gap in r²SCAN is typically 20 to 30% too narrow, by our tests."], "values": {"gap_slope_with_pressure_meV_per_GPa": 32.8, "gap_slope_with_log_volume_eV": -2.78, "least_direct_gap_slope_with_log_volume_eV": -2.78, "hydrostatic_bulk_modulus_GPa": 84.8}, "structure": {"origin_choice": 2, "cell": {"a": 13.197, "c": 4.707}, "sites": [["Li", "2a", 0.75, 0.25, 0.75], ["Li", "2b", 0.75, 0.25, 0.25], ["Li", "4d", 0.25, 0.25, 0.1543], ["Li", "8f", -0.0113, 0.0113, 0.25], ["Li", "8f", 0.1204, 0.8796, 0.25], ["Li", "16h", 0.11, 0.1413, 0.6849], ["Tl", "8g", 0.25, 0.5231, 0.7113], ["O", "8g", 0.25, 0.1338, 0.9117], ["O", "8g", 0.25, 0.6359, 0.0238], ["O", "16h", 0.0101, 0.1143, 0.9699]], "relaxed_in": "r²SCAN", "starting_structure": "a measured one from the Crystallography Open Database"}, "ground_state": {"method": "r²SCAN", "program": "dft", "energy_above_hull_meV_per_atom": 0, "band_gap_eV": 2.24, "band_gap_with_spin_orbit_eV": 2.24, "magnetic_order": "none"}, "notes_on_the_results": {"notes": ["With 2% less and more volume (steps of 0.02 in ln V), and the shape and atoms relaxed, the pressure changes by +1.77 and −1.63 GPa, which is a bulk modulus of 84.8 GPa. Each 1% of volume changes a by 0.34% and c by 0.32%.", "The r²SCAN gap changes by +56 meV when squeezed and by −56 meV when stretched, so dE/d ln V is −2.78 eV and dE/dP is 32.8 meV per GPa.", "The gap stays direct, so the least direct gap has nearly the same slope."]}, "run_times": {"this_property": ["r²SCAN relaxation in a fixed cell, 5 runs (80 atoms, 72 k-points): from 28 s (1 step) to 88 s (4 steps) on 16 vCPUs (Intel Xeon), summing to 4.2 min.", "r²SCAN single point with band energies, 3 runs (80 atoms, 12 k-points, bands at 12 k-points): 17 to 33 s each on 16 vCPUs (Intel Xeon), summing to 67 s.", "Together these used 85 vCPU-minutes."]}}